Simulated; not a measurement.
{"formula": "MgTe2O5", "space_group": "Pbcn", "property": "point defect", "of": {"defect": "Te vacancy"}, "method": {"name": "r²SCAN supercell at one k-point, searched from several starting structures in PBEsol, corrected for its size, and set against HSE06's band edges", "program": "VASP 6.6.1, with our DFT code for the band edges and the permittivity, and pydefect 0.10.1 for the correction"}, "notes": ["Charges from +2 to −4 were calculated, in a supercell of 128 atoms whose images lie 12.9 Å apart. There, at one mean-value k-point, away from Γ, VASP relaxed 47 defect structures with PBEsol, and then, with r²SCAN, the best at each charge that the defect held. A relaxation stops, often at its first step in the second functional, once it is predicted to gain under 4 meV more in the first or 8 meV in the second, and that gain is counted. One that runs out of steps may have up to 50 meV left. The size correction (after Kumagai and Oba) uses a static permittivity of 8 to 21 by axis.", "The band edges are HSE06's, by our DFT code, 3.4 eV apart. Aligned by the mean electrostatic potential, HSE06's valence-band top lies 0.41 eV below r²SCAN's, and its conduction-band bottom 0.24 eV above r²SCAN's, whose gap is 2.72 eV with the supercell's settings. These values leave out spin–orbit coupling, which narrows the ground state's gap by 0.05 eV. Unless it is said below, a deep level stays put while those edges move, so its depth changes by that edge's shift.", "Only the nearest neighbours are listed, so longer bonds may be left out.", "The remaining notes are on the crystal's structure and ground state.", "The gap in r²SCAN is typically 20 to 30% too narrow, by our tests."], "caution": "Some of these results are doubtful; see the notes after them.", "values": {"stable_charges": null, "transition_levels": null, "formation_energy_with_fermi_level_at_valence_band_top_eV": null, "formation_energy_with_fermi_level_in_mid_gap_eV": null}, "structure": {"cell": {"a": 7.291, "b": 10.697, "c": 5.988}, "sites": [["Mg", "4c", 0, 0.0574, 0.25], ["Te", "8d", 0.1347, 0.3455, 0.009], ["O", "4c", 0, 0.4372, 0.25], ["O", "8d", 0.1485, 0.066, 0.5504], ["O", "8d", 0.1897, 0.2051, 0.1832]], "relaxed_in": "r²SCAN", "starting_structure": "a measured one from the Crystallography Open Database"}, "ground_state": {"method": "r²SCAN", "program": "our DFT code", "energy_above_hull_meV_per_atom": 10, "magnetic_order": "none"}, "notes_on_the_results": {"notes": ["The defect's levels aren't settled, since at a charge of −2 a run didn't finish or didn't settle.", "The study goes on without counting those runs of the defect, so none of the numbers below is settled. As the Fermi level rises through the gap, the defect's charge goes from +1 to −1, then −3, then −4. (+1/−1) isn't settled: at a charge of 0, a further hole may well be held like the one before it, but this method can't show by how much. Whatever that state's energy, the charges +1 and −1 cross 0.32 eV above the valence-band top and 3.05 eV below the conduction-band bottom, so the acceptor level is at least that deep. The charge of +1 may not be stable at all, since the state at a charge of 0 may lie lower. (−1/−3) isn't settled: it comes out 1.17 eV above the valence-band top and 2.20 eV below the conduction-band bottom, but would move towards the trapped hole's level by as much as that one is too deep, divided by its change of charge. The crossing (−1/−4) doesn't depend on that, and lies 1.54 eV above the valence-band top. (−3/−4) lies 2.29 eV above the valence-band top and 1.08 eV below the conduction-band bottom: its hole traps itself on a single O (one with 2 Mg and 1 Te neighbours). That comes from the closed shell's own orbital, counted from the band edge, which avoids the self-interaction that spreads such a carrier. This level moves with that edge, so HSE06's shift is no part of its depth.", "At a charge of −4, one O atom nearby moves 1.3 Å away from the site, and then has 2 Mg at 2.06 to 2.09 Å and 1 Te at 2.07 Å, while 2 other O atoms move 0.7 Å. At a charge of −1, with one unpaired electron and 96% of the atoms' spin on two O, one O atom nearby moves 1.4 Å, and then has 1 O at 1.34 Å. At a charge of +1, with one unpaired electron and 94% of the atoms' spin on three O, one O atom nearby moves 1.9 Å, into the empty site, and then has 2 O at 1.36 Å. At a charge of −3 the defect has the trapped hole. 88% of its orbital is on one O. The O's 2 bonds to Mg, of 2.06 to 2.09 Å, shorten by 0.10 Å, and its bond to Te, of 2.07 Å, lengthens by 0.96 Å. The O moves 0.66 Å relative to those neighbours. A bond breaks between one O and one Te, which part from 2.07 to 3.03 Å.", "Formation energy, not settled: 2.33 eV with the Fermi level in mid-gap (4.41 eV at the valence-band top and −3.80 eV at the conduction-band bottom), under the conditions of growth that favour the defect most, with a chemical potential, counted from the element at 0 K, of −0.97 eV for Te, in equilibrium with O₂ gas at 1000 K and 1 bar and solid TeO₂ from the Materials Project. Under the conditions that favour it least, it costs 0.97 eV more. Where the energy is below zero, the defect would form until it had moved the Fermi level. These energies put the crystal 11 meV per atom above its competing phases of other formulas, which is within the functional's error, so it is taken as level with them, which narrows the chemical potentials' range or fixes them.", "At a charge of −1 the defect can capture an electron from the conduction-band bottom, which frees 1.83 eV. Its luminescence isn't settled, since its levels aren't, so these numbers are only for information. The atoms then rearrange, by 14.5 amu^½ Å in mass-weighted distance, and give 1.68 eV to phonons, so the emission peaks at 0.15 eV. Of that relaxation, 0.30 eV is the correction for the cell's size, mostly for the ions' polarisation beyond it. The motion and its forces are only those within the cell. An atom moves by 1.5 Å or more, so that distance is too long if a like site lies nearer. By the forces that set off that motion, the phonons' mean energy is 56 meV, and so the Huang–Rhys factor is 30. That makes the band 0.73 eV wide at half its height in the cold, and 0.81 eV at 300 K. The two states' parabolas cross 0.00 eV up, which is the classical barrier to capture without light. Any error in HSE06's gap passes into these energies. This capture is at the level (−1/−2), 1.54 eV above the valence-band top and 1.83 eV below the conduction-band bottom. That isn't among the levels above, since the state at a charge of −2 misses being stable by 0.37 eV where it comes nearest. In that state, one O atom nearby moves 2.3 Å, and then has 1 Te at 1.81 Å.", "At a charge of −2 at least one starting structure didn't settle, or rearranged the whole cell, and is left out. At a charge of −2 or above, the vacancy's holes can bond the anions around it in many ways. So further starting structures brought those anions together, or moved one towards the empty site. The most promising new structures, if any, were also relaxed in r²SCAN, and count where it finds them clearly lower. A still lower one isn't ruled out.", "These further numbers aren't settled. A state at a charge of 0 isn't counted, since this method can't put a further, loosely held hole on the same footing as the trapped first one. If it is counted, then by r²SCAN's own states, at +2, +1, 0, −1, −2, −3 and −4, without the trapped one, (+1/0) lies 0.03 eV above the valence-band top, and (0/−1) lies 0.61 eV above the valence-band top."], "on_the_method": {"known_error": "This sort of defect wasn't checked systematically, but donors' levels deeper than 0.1 eV were 0.4 eV from measured ones on average, and anion vacancies' 0.6 eV; formation energies were 0.5 eV off for Schottky and Frenkel pairs, nearly all in halides, and a like calculation of neutral oxygen vacancies was 0.8 eV off."}}, "run_times": {"this_property": ["Our DFT code, r²SCAN single point (32 atoms, 24 k-points): 17 s on 4 vCPUs (AMD EPYC).", "Our DFT code, HSE06 single point with band energies (32 atoms, 24 k-points, bands at 1 k-point): 3.0 min on 16 vCPUs (AMD EPYC).", "Our DFT code, r²SCAN single point with band energies (32 atoms, 54 k-points, bands at 4 k-points): 11 s on 16 vCPUs (AMD EPYC).", "Our DFT code, r²SCAN DFPT Γ-point phonons, permittivity and Born charges with their ground state (32 atoms, 36 k-points, further k-points of its own for the field's response): 3.0 min on 16 vCPUs (Intel Xeon).", "pydefect, finite-size charge corrections, 48 runs: 2 to 8 s each on 4 vCPUs (AMD EPYC), summing to 2.7 min.", "Its runs, timed or not, include those on the perfect crystal, and any on an element, but not those behind its hull of competing phases."]}}